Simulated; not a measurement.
{"title": "Selective deposition: Hf(MeCp)₂Me(OMe) [methoxo(methyl)bis(methylcyclopentadienyl)hafnium] on a layer of the inhibitor SiMe₃(NMe₂) [(dimethylamino)trimethylsilane] on amorphous HfO₂ with 6.7 OH per nm²", "layer": {"each_molecule_binds_by": "SiMe₃(NMe₂) + H* → SiC₃H₉* + C₂H₇N", "note": "The layer is taken as given here, whether or not it would form and last at a process's temperature."}, "notation": "A star marks what is bound to the surface, and an inhibitor's group is written as its formula in square brackets.", "series": [{"series": "Selective deposition: Hf(MeCp)₂Me(OMe) [methoxo(methyl)bis(methylcyclopentadienyl)hafnium] on a layer of SiMe₃(NMe₂) [(dimethylamino)trimethylsilane] on each surface", "what_changes": "the surface"}, {"series": "Selective deposition: each precursor on a layer of SiMe₃(NMe₂) [(dimethylamino)trimethylsilane] on amorphous HfO₂ with 6.7 OH per nm²", "what_changes": "the precursor"}, {"series": "Selective deposition: Hf(MeCp)₂Me(OMe) [methoxo(methyl)bis(methylcyclopentadienyl)hafnium] on a layer of each inhibitor on amorphous HfO₂ with 6.7 OH per nm²", "what_changes": "the inhibitor"}], "method": {"slab": "The slab was cut from a glass that the learned potential PET-MAD-S 1.6 quenched from the melt, and that r²SCAN+rVV10 relaxed to zero stress. Its lower part is held, and carries three split water molecules. That potential placed the water, and annealed the slab, and r²SCAN+rVV10 then chose among several forms. Learned potentials proposed the layer's packing. For this record DFT relaxed all but the 49 held atoms of the slab's 141 (Hf₂₈Si₃C₉H₃₈O₆₃), in a periodic cell of 11.05 by 10.82 Å at 92° (1.19 nm²) that is 32.5 Å high. Those atoms and that height are the full layer's.", "dft": "Plane-wave PAW DFT, with a cutoff of 540 eV (around which the plane waves fade out), the Γ point alone, Gaussian smearing of 0.01 eV and a dipole correction. Each gas is one molecule in a box, at the same cutoff. Structures were converged on r²SCAN+rVV10's own forces, to 0.05 eV/Å, or at worst 0.1, unless a doubt says otherwise, by our optimiser, in which a learned potential only chooses the next point. Each energy is then a single point with a search for lower electronic states, magnetic ones included. The values in HSE06-D3(BJ), optB88-vdW, rev-vdW-DF2 and ωB97M-V are such single points on r²SCAN+rVV10's structures, and not those methods' own minima or saddles.", "search": "The structures were proposed by the potential PET-MAD (PET-MAD-S 1.6, learned from r²SCAN without spin), with D3(BJ) added. For binding, the whole precursor was dropped on the layer from up to 32 starts, and the lowest were briefly annealed with the layer. A reaction's own start counts as bound too, unless the potential's way in to it has a hump that would hinder it. A lower start behind such a hump is noted, or listed as a reaction if it binds by over 1.8 eV. Each search's energies count from the lowest, in DFT, of a few forms of the layer alone, among them any lower one that it had itself made. These reactions were searched, unless a note says otherwise: the sort that is fastest on the clean face and up to two others, at the roomiest places that the layer leaves, and the likeliest of a few sorts of attack on the inhibitor. For each, the precursor was lowered into the layer from up to 32 starts, held with its bonds half made, and annealed. The lowest structures were climbed to saddles, or scanned along those bonds. Where the top was low, the precursor was also drawn back out by stages, to look for a higher point on its way in. DFT then converged the best path's top and its products, but didn't follow the path between them. A saddle has a negative curvature in DFT along the reacting bonds, and may have soft unstable motions besides. Where none was reached, the top is a structure that springs held, without the springs' energy, which can lie above or below the true saddle. Where the way in has a top too, the values are for the one whose free energy at 500 K is estimated to be higher, and each rate takes whichever is higher by its own method and temperature. A second learned potential also annealed some of the best structures, and its structure is used where DFT found that clearly lower. A lower pose or path, or another reaction altogether, may exist.", "states": "All of these are r²SCAN+rVV10's, unless a key names another method. An atom's number is its place in the cell, and a bonded neighbour is any atom within about 1.3 times the sum of the covalent radii, which at a saddle can be a mere contact. Energies count from the surface before the step, with any arriving gas far away. A slab's gap and edges are those of the whole thin slab at its k-points, surface states and underside included, so they aren't the material's own. The dipole is the whole cell's, and is positive where its positive end is on top. The room above a site is the mean distance to the inhibitors' nearest heavy atom from points 1.5, 3 and 4.5 Å above it, each counted up to 6 Å. Positions are those of the precursor and the atoms that hold it, with the vacuum along +z.", "rates": "Rates are by transition-state theory, from each named method's energies on r²SCAN+rVV10's structures, with a value for each temperature. The spread is the range of the methods' logarithms. rev-vdW-DF2 and optB88-vdW are close kin, so their agreement shows little. Gases are ideal, with their translation, rigid rotation, symmetry number and spin. Calculated vibrations are r²SCAN+rVV10's harmonic ones, of the whole molecule and of the surface's light atoms that it engages. A small imaginary one counts as real, and any under 50 cm⁻¹ is raised to that. Estimated vibrations come from a rule of ours, which turns a gas's rigid motions into soft vibrations and is fitted to calculated ones, so their prefactors are only typical ones. On 919 calculated states, most of them outside that fit, it misses the free energy's thermal part by 12% on average (about 13-fold in a rate at 280 °C), and by far more with bulky ligands, so it's shifted to match a like calculated state where there is one. For a bulky precursor that is bonded or reacting on an insulator's layer, that shift instead comes from fits of ours to how tightly its structure is held, made on about 4,000 calculated states. With each face left out in turn, they miss those states' thermal part by 5% on average (about threefold in a rate at 250 °C). They're less sure in the most crowded states, and at a top that is no saddle. Every site is taken to cover 0.2 nm², to match the calculated one, to ignore its neighbours and to trap each molecule that strikes it while it's empty. Desorption follows from that by detailed balance. “At once” marks a constant over kT/h, about 10¹³ s⁻¹, where this theory fails and no spread is given. A reaction's rate is how fast an unreacted site is converted for good, if that were its only reaction. A product can fall back until its by-product leaves, or until a further step uses it up, which is assumed to take a second. Only the time that a site spends unreacted is counted, so a rate can exceed that step's. The rate includes the wait for a molecule, so it can't exceed the collisions, and methods that all reach that limit may still differ on the barrier. Tunnelling, other conformers and a weakly bound molecule's free gliding are left out, so the spread isn't the whole error. These are single steps on an ideal face, and not rates of growth."}, "known_errors": ["This method's transition states missed our check against measurements: r²SCAN+rVV10 put 18 of 19, mostly of small molecules on silicon and metals, lower against the gas than experiments do, and was off by 0.38 eV on average (76% of their mean size, or 3.7 decades in a rate at 250 °C), and rev-vdW-DF2 by 0.30 eV (59%). A second check judged r²SCAN+rVV10's mean errors by pass marks that we fixed beforehand. Its measurements are mostly of small molecules, and its desorptions mostly of weakly bound ones, near 200 K. The 55 free-energy barriers to desorption from metals were 22% off, mostly too high, which passes, but is no better than guessing one value for all (rev-vdW-DF2 was 30% off, mostly too low, and misses). Without Au and Ag r²SCAN+rVV10's error is 32%, which would miss. The 31 on bare oxides and graphite were 18% off, which passes (rev-vdW-DF2 was 29% off, and misses). The 20 prefactors of desorption were 1.5 decades off, mostly too high, which only just passes, but is no better than guessing one value for all. The 16 free-energy barriers to a first reaction on metals were 26% off, mostly too low, which misses (rev-vdW-DF2 was 26% off, mostly too low, and misses). The 14 free-energy barriers to a layer's decomposition on metals were 51% off, mostly too high, which misses, and is no better than guessing one value for all (rev-vdW-DF2 was 50% off, and misses). The worst was four times too high, in a perfect layer that left its fragments no free site, and 3 more layers gave no value. The 10 chances that a precursor reacts at a collision were 4.2 decades off, too high in 8, which misses, and is no better than guessing one value for all (rev-vdW-DF2 was 4.0 decades off, too high in 8, and misses). About half of those references are our estimates from the dose that saturates a face, whereas the calculation is for its best site. The 12 chances that H₂ or CH₄ reacts at a collision with a metal were 1.6 decades off, too high in 12, which passes (rev-vdW-DF2 was 1.0 decades off, too high in 10, and passes). The 43 full layers' densities were 27% off, which misses. On metals the outcome was right for 42 of 43 molecules that react on heating, and 18 of 27 that leave whole, which misses. Another 5 of its slowest cases hadn't ended. No rate was checked for a precursor of Mo, Ru or Hf, on a native oxide, or for any precursor on a layer.", "The layer is one packing in a small periodic cell, on an ideal slab, and a missing molecule repeats in every cell. A real layer has a range of gaps, and boundaries and dirt, and can spread aside to make room. A co-reactant can also change it, as by hydrolysing a silane's remaining ligands. So these numbers don't say whether a real film grows. No barrier in a layer has been checked against a measurement.", "Forty cases on layers were searched again, from another seed and with twice the effort. In r²SCAN+rVV10, 76 bound states moved by 0.06 eV on average (5% of the binding), and three were lower by 0.2 to 0.9 eV. 126 reactions' tops moved by 0.15 eV (13% of their mean distance from the gas's level): 12 were lower by 0.2 to 1.3 eV, and 14 higher by 0.2 to 1.0. So the fastest rate at 250 °C moved over a hundredfold on 17 of 75 faces. Both searches share their potentials and their rules for sites, and can miss the same path.", "Outside the rates, energies are electronic ones, extrapolated to no smearing, with no zero-point, thermal or entropy terms and no spin–orbit coupling. They hold for this slab and coverage, and the slab's size wasn't varied for this case.", "These are calculated steps on ideal slabs, and no forecast of whether or where a film grows, even where the methods agree. A rule that we built on such steps called 22 of 50 published cases of selective deposition rightly (44%), where always saying “no selectivity” gets 25."], "doubts": ["This is one patch of 1.2 nm² of one glass, whose sites differ from each other and from other patches'."], "on_the_full_layer": {"the_layer_alone": {"room_above_the_roomiest_site_Å": 3.7, "gap_eV": {"r²SCAN+rVV10": 4.37, "HSE06-D3(BJ)": 5.39}, "band_edges_from_the_vacuum_eV": {"r²SCAN+rVV10": {"highest_filled": -5.53, "lowest_empty": -1.16}, "HSE06-D3(BJ)": {"highest_filled": -6.22, "lowest_empty": -0.83}}, "dipole_e_Å": 0.61}, "binding": {"value": {"quantity": "adsorption energy of the whole precursor, which is negative where it binds", "eV": {"r²SCAN+rVV10": -0.82, "HSE06-D3(BJ)": -0.93, "optB88-vdW": -1.09, "rev-vdW-DF2": -0.67, "ωB97M-V": -1.02}, "agreement": "The slab's 5 methods with dispersion agree on the sign, and span 0.42 eV, or 51% of r²SCAN+rVV10's value."}, "held_by": "no bond or hydrogen bond, going by distances", "shortest_distances_Å": {"its H to an inhibitor's H": 2.19}, "height_of_its_Hf_above_the_undisturbed_layer's_highest_heavy_atom_Å": 0.7, "bader_charge_of_the_bound_molecule_e": 0.01, "changes_among_the_surface's_own_bonds": "O51–Hf55 formed"}, "reactions": [{"sort": "exchange of its OMe with the face's O–H", "equation": "O–H* + Hf(MeCp)₂Me(OMe) → O–Hf(MeCp)₂Me* + MeOH"}, {"sort": "exchange of its Me with the face's O–H", "equation": "O–H* + Hf(MeCp)₂Me(OMe) → O–Hf(MeCp)₂(OMe)* + CH₄"}, {"sort": "an attack across the Si–O bond that anchors the inhibitor", "equation": "O–[C₃H₉Si]* + Hf(MeCp)₂Me(OMe) → O–Hf(MeCp)₂(OMe)* + [C₃H₉Si]Me"}], "not_searched": ["The clean face's reaction Hf(MeCp)₂Me(OMe) → Hf(MeCp)₂(OMe)* + Me* wasn't searched here."], "rates": {"celsius": [150, 250, 350], "gas_pressure_Pa": 10, "log10_collisions_with_a_site_per_second": [4.1, 4.1, 4.0], "the_whole_molecule": {"vibrations": "estimated", "entropy_of_adsorption_J_per_mol_K_at_250_C_and_1_bar": -209, "desorption": {"log10_prefactor_per_second_at_250_C": 18.8, "arrhenius_activation_energy_eV_at_250_C": {"r²SCAN+rVV10": 0.71, "optB88-vdW": 0.97, "HSE06-D3(BJ)": 0.82, "ωB97M-V": 0.91}, "log10_rate_constant_per_second": {"r²SCAN+rVV10": [10.3, 11.9, 13.0], "rev-vdW-DF2": [12.1, "at once", "at once"], "optB88-vdW": [7.1, 9.4, 10.9], "HSE06-D3(BJ)": [9.0, 10.8, 12.1], "ωB97M-V": [7.9, 10.0, 11.4], "spread": [5.0, null, null]}}, "log10_share_of_sites_taken_if_it_did_not_react": {"r²SCAN+rVV10": [-6.2, -7.8, -9.0], "rev-vdW-DF2": [-8.0, -9.3, -10.2], "optB88-vdW": [-3.0, -5.3, -6.8], "HSE06-D3(BJ)": [-4.8, -6.8, -8.1], "ωB97M-V": [-3.8, -6.0, -7.4], "spread": [5.0, 4.0, 3.4]}}, "reactions": [{"equation": "O–H* + Hf(MeCp)₂Me(OMe) → O–Hf(MeCp)₂Me* + MeOH"}, {"equation": "O–H* + Hf(MeCp)₂Me(OMe) → O–Hf(MeCp)₂(OMe)* + CH₄"}, {"equation": "O–[C₃H₉Si]* + Hf(MeCp)₂Me(OMe) → O–Hf(MeCp)₂(OMe)* + [C₃H₉Si]Me, where the inhibitor's group is in square brackets", "vibrations": "estimated", "over_its_transition_state_from_the_bound_molecule": {"log10_prefactor_per_second_at_250_C": 10.2, "log10_rate_constant_per_second": {"r²SCAN+rVV10": [-33.2, -24.9, -19.2], "rev-vdW-DF2": [-32.7, -24.5, -18.9], "optB88-vdW": [-32.0, -23.9, -18.4], "HSE06-D3(BJ)": [-34.1, -25.7, -19.9], "ωB97M-V": [-34.5, -25.9, -20.1], "spread": [2.5, 2.0, 1.7]}}, "log10_rate_per_site_per_second_if_it_were_the_only_reaction": {"r²SCAN+rVV10": [-39.3, -32.7, -28.2], "rev-vdW-DF2": [-40.7, -33.8, -29.1], "optB88-vdW": [-35.0, -29.2, -25.3], "HSE06-D3(BJ)": [-39.0, -32.4, -28.0], "ωB97M-V": [-38.3, -31.9, -27.5], "spread": [5.7, 4.6, 3.8]}}]}}, "on_the_layer_with_one_molecule_missing": {"the_layer_alone": {"room_above_the_roomiest_site_Å": 4.4, "gap_eV": {"r²SCAN+rVV10": 4.33, "HSE06-D3(BJ)": 5.29}, "band_edges_from_the_vacuum_eV": {"r²SCAN+rVV10": {"highest_filled": -5.56, "lowest_empty": -1.23}, "HSE06-D3(BJ)": {"highest_filled": -6.25, "lowest_empty": -0.97}}, "dipole_e_Å": 0.58}, "binding": {"value": {"quantity": "adsorption energy of the whole precursor, which is negative where it binds", "eV": {"r²SCAN+rVV10": -1.13, "HSE06-D3(BJ)": -1.38, "optB88-vdW": -1.42, "rev-vdW-DF2": -0.95, "ωB97M-V": -1.35}, "agreement": "The slab's 5 methods with dispersion agree on the sign, and span 0.47 eV, or 42% of r²SCAN+rVV10's value."}, "held_by": "no bond or hydrogen bond, going by distances", "shortest_distances_Å": {"its H to the face's O": 2.36}, "height_of_its_Hf_above_the_undisturbed_layer's_highest_heavy_atom_Å": -0.9, "bader_charge_of_the_bound_molecule_e": -0.01}, "reactions": [{"sort": "exchange of its OMe with the face's O–H", "equation": "O–H* + Hf(MeCp)₂Me(OMe) → O–Hf(MeCp)₂Me* + MeOH"}, {"sort": "exchange of its Me with the face's O–H", "equation": "O–H* + Hf(MeCp)₂Me(OMe) → O–Hf(MeCp)₂(OMe)* + CH₄"}, {"sort": "an attack across the Si–O bond that anchors the inhibitor", "equation": "O–[C₃H₉Si]* + Hf(MeCp)₂Me(OMe) → O–Hf(MeCp)₂(OMe)* + [C₃H₉Si]Me", "outcome": "DFT converged a saddle. On the way in between the inhibitors, the potential found no hump that lay above both its own top of the reaction and a level 1.1 eV under the gas.", "doubts": ["Some of these results are doubtful; see the notes after them."], "values": [{"quantity": "energy of the saddle, from the layer and the gas apart", "eV": {"r²SCAN+rVV10": 1.88, "HSE06-D3(BJ)": 1.81, "optB88-vdW": 1.7, "rev-vdW-DF2": 2.05, "ωB97M-V": 1.74}, "agreement": "The slab's 5 methods with dispersion agree on the sign, and span 0.35 eV, or 19% of r²SCAN+rVV10's value."}, {"quantity": "barrier, from the bound precursor to the saddle", "eV": {"r²SCAN+rVV10": 3.01, "HSE06-D3(BJ)": 3.19, "optB88-vdW": 3.12, "rev-vdW-DF2": 3.0, "ωB97M-V": 3.09}, "agreement": "The slab's 5 methods with dispersion span 0.19 eV, or 6% of r²SCAN+rVV10's value."}, {"quantity": "reaction energy with all the products on the surface, from the layer and the gas apart", "eV": {"r²SCAN+rVV10": -1.54, "HSE06-D3(BJ)": -1.74, "optB88-vdW": -1.85, "rev-vdW-DF2": -1.44, "ωB97M-V": -1.63}, "agreement": "The slab's 5 methods with dispersion agree on the sign, and span 0.41 eV, or 27% of r²SCAN+rVV10's value."}, {"quantity": "reaction energy with its last product in the gas, from the layer and the gas apart", "eV": {"r²SCAN+rVV10": -0.95, "HSE06-D3(BJ)": -1.04, "optB88-vdW": -1.07, "rev-vdW-DF2": -0.9, "ωB97M-V": -0.96}, "agreement": "The slab's 5 methods with dispersion agree on the sign, and span 0.17 eV, or 18% of r²SCAN+rVV10's value."}], "states": [{"state": "the reaction's top", "energy_eV": 1.88, "lengths_Å": {"Si117–C157": 2.23, "Hf130–O102": 2.23, "Si117–O102": 1.83, "Hf130–C157": 2.51}, "height_of_its_Hf_above_the_undisturbed_layer's_highest_heavy_atom_Å": -1.0, "bonded_neighbours_Å": {"O102": "Si117 1.83, Hf55 2.18, Hf130 2.23", "Si117": "O102 1.83, C122 1.90, C126 1.95, C118 1.95, C157 2.23", "Hf130": "O162 2.11, O102 2.23, H158 2.33, 11 C at 2.49 to 2.68", "C157": "H160 1.09, H159 1.09, H158 1.10, Si117 2.23, Hf130 2.51"}, "bader_charges_e": {"O102": -1.5, "Si117": 2.92, "Hf130": 2.35, "C157": -0.6}, "gap_eV": {"r²SCAN+rVV10": 3.82, "HSE06-D3(BJ)": 4.66}, "dipole_e_Å": 0.78}, {"state": "the products on the surface", "energy_eV": -1.54, "lengths_Å": {"Si117–C157": 1.88, "Hf130–O102": 1.95, "Si117–O102": 6.1, "Hf130–C157": 5.58}, "height_of_its_Hf_above_the_undisturbed_layer's_highest_heavy_atom_Å": -1.4, "bonded_neighbours_Å": {"O102": "Hf130 1.95, Hf55 2.00", "Si117": "C118 1.87, C122 1.87, C126 1.87, C157 1.88", "Hf130": "O102 1.95, O162 2.01, 10 C at 2.52 to 2.60", "C157": "H160 1.09, H158 1.09, H159 1.09, Si117 1.88"}, "bader_charges_e": {"O102": -1.29, "Si117": 2.94, "Hf130": 2.39, "C157": -0.74}, "gap_eV": {"r²SCAN+rVV10": 4.15, "HSE06-D3(BJ)": 4.96}, "dipole_e_Å": 0.77}, {"state": "the surface without what leaves", "energy_eV": -0.95, "lengths_Å": {"Hf130–O102": 1.94}, "height_of_its_Hf_above_the_undisturbed_layer's_highest_heavy_atom_Å": -1.4, "bonded_neighbours_Å": {"O102": "Hf130 1.94, Hf55 2.00", "Hf130": "O102 1.94, O162 2.01, 10 C at 2.52 to 2.59"}, "bader_charges_e": {"O102": -1.29, "Hf130": 2.39}, "gap_eV": {"r²SCAN+rVV10": 4.08, "HSE06-D3(BJ)": 4.88}, "dipole_e_Å": 0.77}], "notes_on_the_results": {"doubts": ["Its saddle wasn't followed down to the reactants and the products."]}}], "not_searched": ["The clean face's reaction Hf(MeCp)₂Me(OMe) → Hf(MeCp)₂(OMe)* + Me* wasn't searched here."], "rates": {"celsius": [150, 250, 350], "gas_pressure_Pa": 10, "log10_collisions_with_a_site_per_second": [4.1, 4.1, 4.0], "the_whole_molecule": {"vibrations": "estimated", "entropy_of_adsorption_J_per_mol_K_at_250_C_and_1_bar": -209, "desorption": {"log10_prefactor_per_second_at_250_C": 18.8, "arrhenius_activation_energy_eV_at_250_C": {"r²SCAN+rVV10": 1.01, "rev-vdW-DF2": 0.84, "optB88-vdW": 1.3, "HSE06-D3(BJ)": 1.27, "ωB97M-V": 1.24}, "log10_rate_constant_per_second": {"r²SCAN+rVV10": [6.6, 9.0, 10.5], "rev-vdW-DF2": [8.7, 10.7, 11.9], "optB88-vdW": [3.2, 6.2, 8.2], "HSE06-D3(BJ)": [3.6, 6.5, 8.5], "ωB97M-V": [4.0, 6.8, 8.7], "spread": [5.5, 4.5, 3.7]}}, "log10_share_of_sites_taken_if_it_did_not_react": {"r²SCAN+rVV10": [-2.5, -4.9, -6.5], "rev-vdW-DF2": [-4.6, -6.6, -7.9], "optB88-vdW": [-0.1, -2.1, -4.2], "HSE06-D3(BJ)": [-0.1, -2.5, -4.4], "ωB97M-V": [-0.2, -2.8, -4.7], "spread": [4.5, 4.5, 3.7]}}, "reactions": [{"equation": "O–H* + Hf(MeCp)₂Me(OMe) → O–Hf(MeCp)₂Me* + MeOH"}, {"equation": "O–H* + Hf(MeCp)₂Me(OMe) → O–Hf(MeCp)₂(OMe)* + CH₄"}, {"equation": "O–[C₃H₉Si]* + Hf(MeCp)₂Me(OMe) → O–Hf(MeCp)₂(OMe)* + [C₃H₉Si]Me, where the inhibitor's group is in square brackets", "vibrations": "estimated", "over_its_transition_state_from_the_bound_molecule": {"log10_prefactor_per_second_at_250_C": 9.6, "log10_rate_constant_per_second": {"r²SCAN+rVV10": [-26.5, -19.6, -14.9], "rev-vdW-DF2": [-26.3, -19.5, -14.8], "optB88-vdW": [-27.7, -20.6, -15.8], "HSE06-D3(BJ)": [-28.6, -21.3, -16.4], "ωB97M-V": [-27.4, -20.3, -15.5], "spread": [2.3, 1.8, 1.6]}}, "log10_rate_per_site_per_second_if_it_were_the_only_reaction": {"r²SCAN+rVV10": [-29.0, -24.5, -21.4], "rev-vdW-DF2": [-30.9, -26.1, -22.7], "optB88-vdW": [-27.8, -22.8, -19.9], "HSE06-D3(BJ)": [-28.7, -23.8, -20.8], "ωB97M-V": [-27.6, -23.1, -20.2], "spread": [3.3, 3.3, 2.8]}}]}}, "run_times": ["annealing of the layer with the learned potential PET-MAD and D3(BJ), 2 runs (129 to 141 atoms): 707 to 1,006 s each on 16 vCPUs (AMD EPYC).", "search for the precursor's poses on the layer with the learned potential PET-MAD and D3(BJ), 2 runs (165 to 177 atoms): 872 to 1,116 s each on 16 vCPUs (AMD EPYC).", "search for the precursor's reaction in the layer with the learned potential PET-MAD and D3(BJ), 6 runs (165 to 177 atoms): 3,108 to 5,004 s each on 16 vCPUs (AMD EPYC).", "r²SCAN+rVV10 relaxation of a molecule in the DFT code, with the learned potential PET-MAD choosing the steps (36 atoms): 74 s on 16 vCPUs (AMD EPYC).", "r²SCAN+rVV10 single point of a molecule in the DFT code, with a search for lower electronic states (36 atoms): 57 s on 16 vCPUs (AMD EPYC).", "r²SCAN+rVV10 relaxation, with the learned potential PET-MAD choosing the steps, 29 runs (129 to 177 atoms): 34 to 260 s each on 16 vCPUs (AMD EPYC, Intel Xeon).", "anneals by molecular dynamics, and relaxations with a learned potential, and not DFT, 8 runs (165 to 177 atoms): 154 to 198 s each on one shared H100.", "r²SCAN+rVV10 single point, with a search for lower electronic states, 24 runs (129 to 177 atoms): 127 to 311 s each on 16 vCPUs (AMD EPYC, Intel Xeon).", "r²SCAN+rVV10 search for a saddle in the DFT code, with the learned potential PET-MAD choosing the steps, 10 runs (165 to 177 atoms): 92 to 500 s each on 16 vCPUs (AMD EPYC).", "r²SCAN+rVV10 relaxation of a molecule in the DFT code, with the learned potential PET-MAD choosing the steps, 4 runs (5 to 17 atoms): 16 to 54 s each on 8 vCPUs (AMD EPYC).", "r²SCAN+rVV10 single point of a molecule in the DFT code, with a search for lower electronic states, 4 runs (5 to 17 atoms): 23 to 40 s each on 8 vCPUs (AMD EPYC).", "rev-vdW-DF2 single point, with a search for lower electronic states, 4 runs (129 to 171 atoms): 64 to 92 s each on 16 vCPUs (AMD EPYC).", "optB88-vdW single point, with a search for lower electronic states, 4 runs (129 to 171 atoms): 82 to 118 s each on 16 vCPUs (AMD EPYC, Intel Xeon).", "HSE06-D3(BJ) single point, with a search for lower electronic states (141 atoms): 21 s on one H100.", "ωB97M-V single point, with a search for lower electronic states, 2 runs (129 to 141 atoms): 42 to 47 s each on one H200.", "rev-vdW-DF2 single point of a molecule in the DFT code, with a search for lower electronic states (36 atoms): 27 s on 16 vCPUs (AMD EPYC).", "optB88-vdW single point of a molecule in the DFT code, with a search for lower electronic states (36 atoms): 40 s on 16 vCPUs (Intel Xeon).", "HSE06-D3(BJ) single point of a molecule in the DFT code, with a search for lower electronic states (36 atoms): 16 s on one H200.", "ωB97M-V single point of a molecule in the DFT code, with a search for lower electronic states (36 atoms): 22 s on one H200.", "rev-vdW-DF2 single point of a molecule in the DFT code, with a search for lower electronic states, 4 runs (5 to 17 atoms): 13 to 28 s each on 8 vCPUs (AMD EPYC).", "optB88-vdW single point of a molecule in the DFT code, with a search for lower electronic states, 4 runs (5 to 17 atoms): 13 to 29 s each on 8 vCPUs (AMD EPYC).", "HSE06-D3(BJ) single point of a molecule in the DFT code, with a search for lower electronic states, 4 runs (5 to 17 atoms): 14 to 40 s each on 8 vCPUs (AMD EPYC).", "ωB97M-V single point of a molecule in the DFT code, with a search for lower electronic states, 4 runs (5 to 17 atoms): 40 to 104 s each on 8 vCPUs (AMD EPYC).", "rev-vdW-DF2 single points on 10 structures in the DFT code, with a search for lower electronic states, 2 runs (165 to 177 atoms): 698 to 1,058 s each on 16 vCPUs (AMD EPYC, Intel Xeon).", "optB88-vdW single points on 10 structures in the DFT code, with a search for lower electronic states, 2 runs (165 to 177 atoms): 721 to 807 s each on 16 vCPUs (AMD EPYC).", "HSE06-D3(BJ) single points on 10 structures in the DFT code, with a search for lower electronic states, 2 runs (165 to 177 atoms): 186 to 188 s each on one H200.", "ωB97M-V single points on 10 structures in the DFT code, with a search for lower electronic states, 2 runs (165 to 177 atoms): 441 to 452 s each on one H200.", "HSE06-D3(BJ) single point, with a search for lower electronic states, 2 runs (129 atoms): 23 s each on one H200.", "ωB97M-V single point, with a search for lower electronic states (129 atoms): 60 s on one H100.", "r²SCAN+rVV10 force constants by finite differences in the DFT code, 9 runs (36 to 165 atoms): 261 to 1,591 s each on 16 vCPUs (AMD EPYC).", "HSE06-D3(BJ) single point, with a search for lower electronic states (171 atoms): 539 s on 16 vCPUs (AMD EPYC).", "ωB97M-V single point, with a search for lower electronic states (171 atoms): 3,360 s on 16 vCPUs (Intel Xeon)."]}